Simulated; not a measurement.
{"formula": "MgHf3Mn2", "space_group": "P4/mmm", "property": "relaxed structure and formation energy", "method": {"name": "r²SCAN", "program": "dft", "known_error": "On alloys and other crystals with few anions or none in our tests, it missed measured formation enthalpies by 0.05 eV per atom and volumes by 1.5% on average. Its competing phases and elements may have used any of our builds. Put on one zero, their energies agreed within 0.13 meV per atom in nine of ten, but about one magnetic run in fifty ended in another state."}, "notes": ["A learned potential took the relaxation's first steps, and DFT finished it. No distortion of lower symmetry was looked for, except any that an order of spins or orbitals brings, so the crystal may be unstable against one.", "The values with spin–orbit coupling rest on a further run, with no atom moved. All the others leave it out.", "The hull is built from a list of measured and predicted phases of these elements, in the same method. Most of those were relaxed by a learned potential and then loosely by DFT, which in a few left the potential's cell as it was.", "In our tests the cohesive energies of 22 transition metals missed by 0.4 eV per atom on average, and a compound carries its elements' errors in proportion.", "The states at the Fermi level are averaged over about 0.1 eV.", "A label such as Hf1 counts that element's sites, in the structure's order.", "Our list of phases has no other structure of this formula, so none was compared."], "values": {"formation_energy_eV_per_atom": 0.029, "energy_above_hull_meV_per_atom": 127, "cohesive_energy_eV_per_atom": 4.51, "band_gap_eV": 0.0, "states_at_fermi_level_per_eV_per_atom": 0.27, "unenhanced_sommerfeld_coefficient_mJ_per_K2_per_mol_of_atoms": 0.64, "density_g_per_cm3": 10.32, "volume_Å3_per_atom": 17.96, "magnetic_order": "none", "formation_energy_with_spin_orbit_eV_per_atom": 0.021, "band_gap_with_spin_orbit_eV": 0.0, "states_at_fermi_level_with_spin_orbit_per_eV_per_atom": 0.3, "dimensions_of_bonding": 3, "is_polar": false, "nearest_neighbours_Å": {"Hf–Mn": 2.64, "Mg–Mg": 3.18}, "neighbours": {"Mg": "4 Mg at 3.18 Å and 8 Hf at 3.21 Å", "Hf1": "8 Mn at 2.79 Å and 6 Hf (2 at 3.05 and 4 at 3.18 Å)", "Hf2": "4 Mn at 2.64 Å, 5 Hf (1 at 3.05 and 4 at 3.18 Å) and 4 Mg at 3.21 Å", "Mn": "8 Hf (4 at 2.64 and 4 at 2.79 Å)"}, "shortest_distances_of_other_pairs_Å": {"Mn–Mn": 3.18, "Mg–Mn": 3.68}, "lowest_mixture_of_other_formulas": [{"formula": "HfMn2", "space_group": "P6_3/mmc", "share_of_atoms": 0.5, "formation_energy_eV_per_atom": -0.192, "structure_is_from": "the Materials Project"}, {"formula": "MgHf", "space_group": "P4/nmm", "share_of_atoms": 0.333, "formation_energy_eV_per_atom": -0.007, "structure_is_from": "Alexandria"}, {"formula": "Hf", "share_of_atoms": 0.167}], "energy_above_that_mixture_meV_per_atom": 127}, "structure": {"cell": {"a": 3.176, "c": 10.68}, "sites": [["Mg", "1a", 0, 0, 0], ["Hf", "1d", 0.5, 0.5, 0.5], ["Hf", "2h", 0.5, 0.5, 0.2146], ["Mn", "2g", 0, 0, 0.3447]], "relaxed_in": "r²SCAN", "before_relaxation": {"source": "a guess, made by putting other elements into a known structure and scaling its cell", "space_group": "P4/mmm", "cell": {"a": 3.232, "c": 10.287}, "sites": [["Mg", "1a", 0, 0, 0], ["Hf", "1d", 0.5, 0.5, 0.5], ["Hf", "2h", 0.5, 0.5, 0.2015], ["Mn", "2g", 0, 0, 0.3391]]}}, "notes_on_the_results": {"notes": ["The formation energy is relative to hcp Mg, hcp Hf and antiferromagnetic δ-Mn (lower in r²SCAN than its usual form).", "This is the lowest state found from 13 collinear starts. With the two compared states relaxed and with the full k-points, this state lies 11.7 meV per Mn below the state whose large Mn spins are parallel. Of the final runs with clear moments, the lowest is antiferromagnetic, with moments of up to 3.5 μB, and lies 9.6 meV per Mn above the ground state.", "Its electrons could fill whole bands, but these overlap the next by at least 1.21 eV."]}, "run_times": {"relaxation_and_ground_state": ["The learned potential PET-OMat, first guess at the structure, which DFT may not use (6 atoms): 9 s on 4 vCPUs (AMD EPYC).", "r²SCAN single point, 16 runs: from 9 s (6 atoms, 400 k-points, light settings) to 42 s (12 atoms, 200 k-points, spin-polarised, light settings) on 4 vCPUs (AMD EPYC), summing to 6.5 min.", "r²SCAN single point, 3 runs (12 atoms, spin-polarised): from 14 s (200 k-points, light settings) to 27 s (392 k-points) on 16 vCPUs (AMD EPYC), summing to 63 s.", "r²SCAN relaxation, 2 runs (6 atoms): 19 s (392 k-points, 5 steps) and 25 s (288 k-points, spin-polarised, 4 steps) on 4 vCPUs (AMD EPYC).", "r²SCAN relaxation, 5 runs (spin-polarised): from 10 s (12 atoms, 144 k-points, 5 steps) to 41 s (12 atoms, 392 k-points, 4 steps) on 16 vCPUs (AMD EPYC), summing to 1.9 min.", "r²SCAN single point, 2 runs (6 atoms, spin-polarised, light settings): 39 s (400 k-points) and 50 s (392 k-points) on 4 vCPUs (AMD EPYC).", "r²SCAN single point with band energies (6 atoms, 392 k-points, bands at 207 k-points): 17 s on 4 vCPUs (AMD EPYC).", "r²SCAN single point with density of states (6 atoms, 243 k-points, 1,944-point k-mesh for the density of states): 14 s on 4 vCPUs (AMD EPYC).", "r²SCAN+SOC single point with density of states (6 atoms, 243 k-points, 1,944-point k-mesh for the density of states): 18 s on 16 vCPUs (AMD EPYC).", "Together these used 90 vCPU-minutes."]}}